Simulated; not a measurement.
{"series": "Core levels after adsorption of compounds of Hf on bare α-Al₂O₃(0001)", "what_changes": "the ligands", "about": "These values are gathered from the members' own records, and the series may have further members that aren't given here. A pair of members is compared in the methods that have both. The methods disagree on it if two put it in opposite orders, each by more than any stated margin, and it's otherwise too close to tell if one is within that margin. Signs are counted likewise. A percentage is null where the mean size is within the margin. Agreement between methods doesn't show that they're right.", "quantities": [{"quantity": "Hf 4f7/2 binding energy from the clean face's vacuum level, in eV", "methods_and_checks": ["Plane-wave PAW DFT in VASP 6.6.1, as the difference of total energies with and without a core hole, corrected on a surface for the hole's periodic images. Each functional takes the same structure, which r²SCAN+rVV10 in our DFT code relaxed, mostly from a learned potential's proposal. Each element's binding energies are tied to one measured line, so the functionals' agreement on their size shows little, and it's their changes between members that test them. The runs have a frozen core, and on our test molecules r²SCAN's 2p shifts of Al, Si, P and S were on average 6 to 7% larger than all-electron PySCF's, by up to 0.6 eV, and some metals' were off by as large a share or more. A small shift whose initial- and final-state parts nearly cancel can be off by a larger one. A member with unlike atoms of an element gives the sort that its note names. Unless the quantity names an element, that atom can be of another element from one member to the next, as the one that binds comes first. Outside metals each face has its own zero, its vacuum level, so a change of binding energy between faces includes that of their potentials, and spectra wouldn't show it as it stands. Members can differ in their site and coverage, and their own records have the known errors."], "members": [{"member": "HfCl4", "note": "4f7/2 of Hf in HfCl4, bonded to 4 Cl, and to 3 O of the surface; its sort is unchecked against measurements", "r²SCAN": 22.85, "HSE06": 22.85, "PBEsol": 22.4}, {"member": "HfI4", "note": "4f7/2 of Hf in HfI4, bonded to 4 I, and to 3 O of the surface; its sort is unchecked against measurements", "r²SCAN": 22.47, "HSE06": 22.51, "PBEsol": 22.06}, {"member": "Hf(NEtMe)4", "note": "4f7/2 of Hf in Hf(NEtMe)4, bonded to 4 N, and to 3 O of the surface; its sort is unchecked against measurements", "r²SCAN": 21.94, "HSE06": 22.0, "PBEsol": 21.58}], "agreement": {"margin": 0.1, "all methods": {"on_each_member's_sign": {"agree": 3, "disagree": 0}, "on_each_pair's_order": {"agree": 3, "disagree": 0}}, "HSE06 against r²SCAN": {"on_each_member's_sign": {"agree": 3, "disagree": 0}, "on_each_pair's_order": {"agree": 3, "disagree": 0}, "mean_difference": 0.0333, "mean_absolute_difference_as_percent_of_the_mean_size": 0.1, "mean_absolute_difference_in_changes_between_members_as_percent_of_their_mean_size": 6.6}, "PBEsol against r²SCAN": {"on_each_member's_sign": {"agree": 3, "disagree": 0}, "on_each_pair's_order": {"agree": 3, "disagree": 0}, "mean_difference": -0.407, "mean_absolute_difference_as_percent_of_the_mean_size": 1.8, "mean_absolute_difference_in_changes_between_members_as_percent_of_their_mean_size": 9.9}}}, {"quantity": "shift of the named atom's line from the free molecule's, in eV", "methods_and_checks": ["Plane-wave PAW DFT in VASP 6.6.1, as the difference of total energies with and without a core hole, corrected on a surface for the hole's periodic images. Each functional takes the same structure, which r²SCAN+rVV10 in our DFT code relaxed, mostly from a learned potential's proposal. Each element's binding energies are tied to one measured line, so the functionals' agreement on their size shows little, and it's their changes between members that test them. The runs have a frozen core, and on our test molecules r²SCAN's 2p shifts of Al, Si, P and S were on average 6 to 7% larger than all-electron PySCF's, by up to 0.6 eV, and some metals' were off by as large a share or more. A small shift whose initial- and final-state parts nearly cancel can be off by a larger one. A member with unlike atoms of an element gives the sort that its note names. Unless the quantity names an element, that atom can be of another element from one member to the next, as the one that binds comes first. Outside metals each face has its own zero, its vacuum level, so a change of binding energy between faces includes that of their potentials, and spectra wouldn't show it as it stands. Members can differ in their site and coverage, and their own records have the known errors."], "members": [{"member": "HfCl4", "note": "4f7/2 of Hf in HfCl4, bonded to 4 Cl, and to 3 O of the surface; counted from free HfCl4's Hf bonded to 4 Cl; its sort is unchecked against measurements", "r²SCAN": -1.42, "HSE06": -1.42, "PBEsol": -1.49}, {"member": "HfI4", "note": "4f7/2 of Hf in HfI4, bonded to 4 I, and to 3 O of the surface; counted from free HfI4's Hf bonded to 4 I; its sort is unchecked against measurements", "r²SCAN": -0.82, "HSE06": -0.83, "PBEsol": -0.89}, {"member": "Hf(NEtMe)4", "note": "4f7/2 of Hf in Hf(NEtMe)4, bonded to 4 N, and to 3 O of the surface; counted from free Hf(NEtMe)4's Hf bonded to 4 N; its sort is unchecked against measurements", "r²SCAN": 1.81, "HSE06": 1.87, "PBEsol": 1.72}], "agreement": {"margin": 0.1, "all methods": {"on_each_member's_sign": {"agree": 3, "disagree": 0}, "on_each_pair's_order": {"agree": 3, "disagree": 0}}, "HSE06 against r²SCAN": {"on_each_member's_sign": {"agree": 3, "disagree": 0}, "on_each_pair's_order": {"agree": 3, "disagree": 0}, "mean_difference": 0.0167, "mean_absolute_difference_as_percent_of_the_mean_size": 1.7, "mean_absolute_difference_in_changes_between_members_as_percent_of_their_mean_size": 2.2}, "PBEsol against r²SCAN": {"on_each_member's_sign": {"agree": 3, "disagree": 0}, "on_each_pair's_order": {"agree": 3, "disagree": 0}, "mean_difference": -0.0767, "mean_absolute_difference_as_percent_of_the_mean_size": 5.7, "mean_absolute_difference_in_changes_between_members_as_percent_of_their_mean_size": 0.6}}}, {"quantity": "shift from the substrate's own line, of a surface atom that the species has changed, in eV", "methods_and_checks": ["Plane-wave PAW DFT in VASP 6.6.1, as the difference of total energies with and without a core hole, corrected on a surface for the hole's periodic images. Each functional takes the same structure, which r²SCAN+rVV10 in our DFT code relaxed, mostly from a learned potential's proposal. Each element's binding energies are tied to one measured line, so the functionals' agreement on their size shows little, and it's their changes between members that test them. The runs have a frozen core, and on our test molecules r²SCAN's 2p shifts of Al, Si, P and S were on average 6 to 7% larger than all-electron PySCF's, by up to 0.6 eV, and some metals' were off by as large a share or more. A small shift whose initial- and final-state parts nearly cancel can be off by a larger one. A member with unlike atoms of an element gives the sort that its note names. Unless the quantity names an element, that atom can be of another element from one member to the next, as the one that binds comes first. Outside metals each face has its own zero, its vacuum level, so a change of binding energy between faces includes that of their potentials, and spectra wouldn't show it as it stands. Members can differ in their site and coverage, and their own records have the known errors."], "members": [{"member": "HfCl4", "note": "1s of surface O bonded to 3 Al, and to Hf of the species; its sort is unchecked against measurements", "r²SCAN": 1.13, "HSE06": 1.18, "PBEsol": 1.08}, {"member": "HfI4", "note": "1s of surface O bonded to 3 Al, and to Hf of the species; its sort is unchecked against measurements", "r²SCAN": 1.0, "HSE06": 1.05, "PBEsol": 0.95}, {"member": "Hf(NEtMe)4", "note": "1s of surface O bonded to 3 Al, and to Hf of the species; its sort is unchecked against measurements", "r²SCAN": 0.36, "HSE06": 0.41, "PBEsol": 0.34}], "agreement": {"margin": 0.1, "all methods": {"on_each_member's_sign": {"agree": 3, "disagree": 0}, "on_each_pair's_order": {"agree": 3, "disagree": 0}}, "HSE06 against r²SCAN": {"on_each_member's_sign": {"agree": 3, "disagree": 0}, "on_each_pair's_order": {"agree": 3, "disagree": 0}, "mean_difference": 0.05, "mean_absolute_difference_as_percent_of_the_mean_size": 6.0, "mean_absolute_difference_in_changes_between_members_as_percent_of_their_mean_size": 0.0}, "PBEsol against r²SCAN": {"on_each_member's_sign": {"agree": 3, "disagree": 0}, "on_each_pair's_order": {"agree": 3, "disagree": 0}, "mean_difference": -0.04, "mean_absolute_difference_as_percent_of_the_mean_size": 4.8, "mean_absolute_difference_in_changes_between_members_as_percent_of_their_mean_size": 3.9}}}]}